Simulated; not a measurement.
{"formula": "SrCa5O6", "space_group": "C2/m", "property": "Seebeck coefficient against doping and temperature", "of": {"carriers": "electrons"}, "method": {"name": "Boltzmann equation at a constant relaxation time, on r²SCAN's bands with spin–orbit coupling", "program": "The DFT code and BoltzTraP2 26.3.1"}, "notes": ["BoltzTraP2 interpolated the bands from 474 k-points that symmetry leaves distinct, and misses further points near the edges by about 2 meV.", "Each mass is that of one parabolic band with as many electrons and the same conductivity or Seebeck coefficient.", "The values without an axis are for grains of all orientations side by side. In so low a symmetry the axes are the conductivity's principal ones, which are found anew at each doping and temperature.", "While one sign of carrier conducts, the coefficient depends on how the relaxation time changes with energy, and not on its length. The second set of values has scattering in proportion to the density of states, which in doped crystals missed measurements by more, nearly always falling short, and sometimes had the wrong sign.", "The highest power factor is sought among the dopings of 10¹⁷ to 10²¹ per cm³ that give the coefficient the carriers' own sign, and leave the Fermi level within 0.5 eV of the gap.", "Doping only moves the Fermi level in the static crystal's bands, which is crude at 10²¹ per cm³. Phonon drag and polarons are left out, and whether the crystal can be so doped or so heated isn't calculated.", "The remaining notes are on the crystal's structure and ground state.", "The gap in r²SCAN is typically 20 to 30% too narrow, by our tests."], "caution": "Some of these results are doubtful; see the notes after them.", "structure": {"cell": {"a": 5.954, "b": 10.314, "c": 5.949, "beta": 109.48}, "sites": [["Sr", "2a", 0, 0, 0], ["Ca", "2d", 0, 0.5, 0.5], ["Ca", "4g", 0, 0.3334, 0], ["Ca", "4h", 0, 0.1683, 0.5], ["O", "4i", 0.2582, 0, 0.7435], ["O", "8j", 0.2433, 0.3281, 0.7462]], "relaxed_in": "r²SCAN", "starting_structure": "a calculated one from the Alexandria database"}, "values": {"net_doping_per_cm3": [1e+18, 1e+19, 1e+20, 1e+21], "seebeck_coefficient_microvolt_per_K": {"300 K": [-528, -331, -150, -41], "600 K": [-619, -422, -230, -76], "900 K": [-672, -474, -278, -106]}, "seebeck_coefficient_with_scattering_by_density_of_states_microvolt_per_K": {"300 K": [-469, -276, -112, -28], "600 K": [-569, -372, -186, -53], "900 K": [-624, -426, -234, -75]}, "seebeck_coefficient_by_axis_microvolt_per_K": {"best conducting": {"300 K": [-525, -329, -149, -40], "600 K": [-618, -420, -229, -78], "900 K": [-672, -474, -279, -109]}, "second": {"300 K": [-524, -328, -148, -41], "600 K": [-618, -420, -229, -78], "900 K": [-669, -471, -276, -107]}, "third": {"300 K": [-535, -338, -153, -41], "600 K": [-622, -425, -232, -72], "900 K": [-674, -476, -280, -101]}}, "conductivity_over_relaxation_time_1e18_per_ohm_m_s": {"300 K": [0.05, 0.5, 4.9, 48], "600 K": [0.049, 0.49, 4.8, 47], "900 K": [0.048, 0.48, 4.8, 46]}, "conductivity_over_relaxation_time_by_axis_1e18_per_ohm_m_s": {"best conducting": {"300 K": [0.052, 0.51, 5.0, 48], "600 K": [0.05, 0.5, 5.0, 48], "900 K": [0.049, 0.49, 4.9, 47]}, "second": {"300 K": [0.051, 0.51, 4.9, 48], "600 K": [0.049, 0.49, 4.8, 47], "900 K": [0.048, 0.48, 4.7, 46]}, "third": {"300 K": [0.046, 0.47, 4.8, 47], "600 K": [0.047, 0.47, 4.7, 47], "900 K": [0.047, 0.47, 4.7, 45]}}, "fermi_level_above_the_conduction_band_bottom_eV": {"300 K": [-0.09, -0.03, 0.05, 0.27], "600 K": [-0.24, -0.12, 0.02, 0.26], "900 K": [-0.41, -0.23, -0.04, 0.25]}, "conductivity_mass_in_electron_masses": {"300 K": [0.57, 0.57, 0.57, 0.59], "600 K": [0.58, 0.58, 0.58, 0.6], "900 K": [0.59, 0.59, 0.59, 0.61]}, "seebeck_mass_in_electron_masses": {"300 K": [1.3, 1.3, 1.3, 1.4], "600 K": [1.3, 1.3, 1.3, 1.3], "900 K": [1.3, 1.3, 1.3, 1.3]}, "highest_power_factor_over_relaxation_time_1e10_W_per_m_K2_s": {"300 K": 11, "600 K": 32, "900 K": 55}, "doping_at_that_power_factor_per_cm3": {"300 K": 1e+20, "600 K": 4e+20, "900 K": 6e+20}, "seebeck_coefficient_at_that_power_factor_microvolt_per_K": {"300 K": -132, "600 K": -129, "900 K": -144}, "gap_of_these_bands_eV": 4.09}, "ground_state": {"method": "r²SCAN", "program": "dft", "energy_above_hull_meV_per_atom": 19, "magnetic_order": "none"}, "notes_on_the_results": {"notes": ["The bands have a gap of 4.09 eV, against a gap of 4.10 eV without spin–orbit coupling.", "Within 0.3 eV of their bottom, the conduction bands have minima at the zone-boundary point k = (0, 1, 0) (one valley) and at the zone-boundary point k = (0.5, 0.5, −0.5) (2 valleys, 0.01 eV higher). Here k is in the reciprocal axes of the conventional cell. Valleys with a barrier of under 15 meV between them count as one."], "on_the_method": {"known_error": "In our only tests with gaps over 1 eV in r²SCAN, on three oxides and TiCoSb, whose gaps reach 2.2 eV, it fell short of all 14 measured coefficients, typically by a third."}}, "run_times": {"this_property": ["r²SCAN+SOC single point with band energies, 3 runs (12 atoms, 60 k-points): from 24 s (bands at 77 k-points) to 53 s (bands at 303 k-points) on 16 vCPUs (AMD EPYC), summing to 1.8 min.", "BoltzTraP2, band interpolation and Boltzmann transport (12 atoms, 17 bands, 474 irreducible k-points): 8 s on 4 vCPUs (AMD EPYC).", "BoltzTraP2, band interpolation and search for valleys (12 atoms, 17 bands, 474 irreducible k-points): 4 s on 4 vCPUs (AMD EPYC).", "Together these used 29 vCPU-minutes."]}}